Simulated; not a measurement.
{"formula": "Y3Zn2In4", "space_group": "C2/m", "property": "electric field gradients and quadrupole couplings", "method": {"name": "r²SCAN", "program": "dft", "known_error": "In our tests on 74 crystals, 83 quadrupole couplings of various elements lay typically 10% from the measured ones, and within 25% four times in five, though small ones can be far off."}, "notes": ["The gradients are for atoms at rest. Vzz is the tensor's principal value of largest size. A coupling is the size of eQVzz/h, for the isotope's tabulated quadrupole moment Q (Stone, IAEA, INDC(NDS)-0833, 2021). A site's number counts its element's sites in the structure's order.", "Spin–orbit coupling is left out, which can move the gradients at and beside In. In our tests it moved some heavy elements' by next to nothing, and Bi's in Bi₂Se₃ by over half."], "caution": "Some of these results are doubtful; see the notes after them.", "values": {"sites": {"Y1": {"Vzz_1e21_V_per_m2": -4.53, "asymmetry": 0.05}, "Y2": {"Vzz_1e21_V_per_m2": -4.49, "asymmetry": 0.01}, "Zn": {"Vzz_1e21_V_per_m2": 4.25, "asymmetry": 0.04, "isotope": "67Zn", "quadrupole_coupling_size_MHz": 12.5, "highest_NQR_line_MHz": 3.76}, "In1": {"Vzz_1e21_V_per_m2": 9.03, "asymmetry": 0.56, "Vzz_axis": "at 88° to its shortest bond (to Zn)", "isotope": "115In", "quadrupole_coupling_size_MHz": 169, "highest_NQR_line_MHz": 27.4}, "In2": {"Vzz_1e21_V_per_m2": 6.25, "asymmetry": 0.5, "Vzz_axis": "at 89° to its shortest bond (to Zn)", "isotope": "115In", "quadrupole_coupling_size_MHz": 117, "highest_NQR_line_MHz": 19.0}}}, "structure": {"cell": {"a": 10.949, "b": 4.717, "c": 8.95, "beta": 114.21}, "sites": [["Y", "2a", 0, 0, 0], ["Y", "4i", 0.3352, 0, 0.3369], ["Zn", "4i", 0.3847, 0, 0.7136], ["In", "4i", 0.0589, 0, 0.3832], ["In", "4i", 0.2803, 0, 0.934]], "relaxed_in": "r²SCAN", "starting_structure": "a calculated one from the Alexandria database"}, "ground_state": {"method": "r²SCAN", "program": "dft", "energy_above_hull_meV_per_atom": 42, "magnetic_order": "none"}, "notes_on_the_results": {"notes": ["By Löwdin's projections, In1's p orbital along the axis of Vzz holds 0.85 electrons, and the two across it 0.94 each on average; In2's p orbital along the axis of Vzz holds 0.85 electrons, and the two across it 0.86 each on average. These counts move charge from anions to cations, so they compare only between sites with like neighbours, and to about 0.03 electron. In our tests an imbalance of under 0.2 electron followed the gradient poorly.", "At Y1, Y2 and Zn, a coarser mesh of k-points may change the gradient by up to a quarter, or by 0.04 × 10²¹ V/m² where it is small."]}, "run_times": {"this_property": ["r²SCAN single point with electric field gradients, 2 runs (9 atoms): 18 s (980 k-points) and 34 s (1,920 k-points) on 16 vCPUs (AMD EPYC).", "r²SCAN single point (9 atoms, 480 k-points): 14 s on 16 vCPUs (AMD EPYC).", "Together these used 18 vCPU-minutes."]}}